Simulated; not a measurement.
{"step": "HCO* → CH* + O*", "face": "D0₂₃-ZrAl₃(110)", "about": "Part of a network of reactions for the thermal atomic layer deposition of ZrAl3 on itself. The slab was cut from the crystal at rev-vdW-DF2's lattice (a = 4.007, c = 17.296 Å), and is 8.6 Å thick, with its lowest 57% of atoms held and Al outermost. In rev-vdW-DF2 it had the lowest surface energy of 26 endings of 5 low-index faces that aren't polar, each in its smallest cell, at chemical potentials midway between those of the film's equilibria with its two neighbouring solids. In rev-vdW-DF2's tests of this slab with Cl, CO and an adatom, a finer k-mesh than the energies' moved an energy of adsorption by up to 0.03 eV (1.9%), a wider cell (where the site was the same) by 0.01 eV (0.7%), and more held layers by 0.05 eV (3.6%), where the percentages are of those energies' mean size. The film is taken to be this form of the crystal, though it may grow in another, or be amorphous.", "method": "Plane-wave PAW DFT in our DFT code. rev-vdW-DF2 made the structures and vibrations, from starts that learned potentials proposed, and r²SCAN+rVV10, optB88-vdW and RPBE are single points on those structures. optB88-vdW is close kin to rev-vdW-DF2, so their agreement shows little, and RPBE has no dispersion, so it binds large fragments too weakly. A star marks what is adsorbed. Each fragment is alone in its cell on a clean face, where a film that grows is crowded and rough. Energies are electronic, with no zero-point energy unless they say so. The slab is Al66Zr18, with its lowest 48 atoms held, in a cell of 1.47 nm² by 22.5 Å, with a dipole correction. Its k-mesh is 2×2 shifted for structures and 3×3 shifted for energies, which are extrapolated from a Gaussian smearing of 0.2 eV. Each energy had a search for lower electronic states. rev-vdW-DF2's also tested for a magnet, and the other methods have spin only where it found one. Wavenumbers are with the slab held still, so by the reduced mass the stretch of a bond to one of its atoms is too low, by up to about half where that atom is much the lighter. Reactants and products are each at their lowest found, and apart, from runs that aren't among those timed here. Atoms count as bonded within 1.22 times the sum of their covalent radii plus 0.1 Å, and hollows of different stacking aren't told apart.", "search": "The learned potential PET-MAD began 18 scans and 40 guesses with the bonds half made, and refined the lowest, which it also tried at 24 other places. Another learned potential climbed from 32 copies of the lowest tops. DFT tried 2 of the lowest paths, and a lower one may exist. Moves between sites and conformers are taken to be faster than the step. One calculator jumped between all these structures, which is the likely cause of any warning on its trajectory's energy.", "known_errors": ["Against 15 barriers of small molecules on Ru, Rh, Ir and NiAl, derived from measurements (three are those of functionals that match molecular beams, one of them RPBE), the mean absolute error was 0.41 eV (46% of the mean size) in rev-vdW-DF2, 0.50 (55%) in r²SCAN+rVV10, 0.35 (39%) in optB88-vdW and 0.16 (18%) in RPBE. On average rev-vdW-DF2 put the 7 from the gas 0.56 eV (77%) too low, the 5 splittings on the surface 0.29 eV (31%) too low and the 3 recombinations 0.28 eV (22%) too high. In rev-vdW-DF2, 29 differences between them of over 0.2 eV (0.87 on average) were 58% off, and 86% had the right sign. So rev-vdW-DF2 missed our pass mark (0.2 eV and 25%, with differences under 50% off and 85% right in sign). RPBE met it. Trends between faces are barely tested. No measured case had a halogen, a precursor or a large ligand, or was on Mo or a silicide.", "A random 162 steps were searched again on PET-MAD alone, about three times as hard and from another seed. In rev-vdW-DF2 its top was over 0.1 eV lower (about 14% of a typical barrier) in 24, and that much higher in 11. Only 10 of the lower ones were converged saddles that lead to the products, and those were at most 0.5 eV lower.", "As a test of the program alone, VASP made r²SCAN+rVV10 single points on the same structures for 1099 steps of smaller fragments without spin. Its barriers differed from our DFT code's by a mean 0.004 eV (0.6% of their mean size), and by at most 0.03."], "outcome": "The top is a saddle that was converged on DFT's forces, with a negative curvature along its mode. DFT relaxations from its two sides gave the structures before and after it. Those could stop at 0.05 eV/Å, so either may be a shelf and no true minimum.", "top_above_the_reactants_eV": {"rev-vdW-DF2": 0.28, "r²SCAN+rVV10": 0.21, "optB88-vdW": 0.24, "RPBE": 0.31, "range": "0.10 eV, 38% of their mean size (0.07 eV without RPBE)"}, "reaction_energy_eV": {"rev-vdW-DF2": -1.94, "r²SCAN+rVV10": -2.22, "optB88-vdW": -2.07, "RPBE": -1.85, "range": "0.37 eV, 18% of their mean size (0.28 eV without RPBE)", "signs": "agree"}, "rates": {"about": "By transition-state theory, at kT/h over the highest in free energy of the top and the two sides, with no tunnelling, diffusion or count of equivalent paths. Where two fragments meet, a constant is per site, and is to be multiplied by both coverages. The adsorbate's atoms vibrate harmonically on a rigid slab, with imaginary modes and those under 50 cm⁻¹ raised to that, which understates the entropy of what is loosely bound.", "°C": [200, 300, 400], "forward": {"rev-vdW-DF2_zero_point_change_to_the_top_eV": -0.07, "rev-vdW-DF2_prefactor_over_the_top_at_300_°C_per_s": "1.0e+13", "log10_rate_constant_per_s": {"rev-vdW-DF2": [10.7, 11.2, 11.5], "r²SCAN+rVV10": [11.5, 11.9, 12.1], "optB88-vdW": [11.2, 11.6, 11.9], "RPBE": [10.5, 11.0, 11.3], "range": [1.0, 0.9, 0.8], "range_without_RPBE": [0.8, 0.7, 0.6]}}, "backward": {"rev-vdW-DF2_zero_point_change_to_the_top_eV": -0.02, "rev-vdW-DF2_prefactor_over_the_top_at_300_°C_per_s": "5.2e+12", "log10_rate_constant_per_s": {"rev-vdW-DF2": [-10.8, -6.7, -3.7], "r²SCAN+rVV10": [-13.0, -8.5, -5.3], "optB88-vdW": [-11.7, -7.4, -4.4], "RPBE": [-10.1, -6.1, -3.2], "range": [2.9, 2.4, 2.1], "range_without_RPBE": [2.2, 1.8, 1.6]}}}, "in_rev-vdW-DF2": {"apart": {"HCO*": "C to 1 Al and 1 Zr; O to 1 Al and 1 Zr", "CH*": "C to 2 Al and 2 Zr", "O*": "O to 2 Al and 1 Zr"}, "along_the_path": {"before": {"eV_against_the_top_on_the_structures_mesh": -0.04, "parting_C1–O3_Å": 1.6, "bonded": "C to 2 Al and 1 Zr; O to 2 Al and 1 Zr"}, "top": {"eV_against_the_top_on_the_structures_mesh": 0.0, "parting_C1–O3_Å": 1.8, "bonded": "C to 2 Al and 1 Zr; O to 2 Al and 1 Zr"}, "after": {"eV_against_the_top_on_the_structures_mesh": -1.32, "parting_C1–O3_Å": 2.68, "bonded": "C to 2 Al and 1 Zr; O to 2 Al and 1 Zr"}}, "at_the_top": {"bonds_to_the_slab_Å": {"C1–Al(s)": [2.05, 2.05], "C1–Zr(s)": [2.29], "O3–Al(s)": [1.91, 1.91], "O3–Zr(s)": [2.35]}, "own_bonds_Å": {"C1–H2": 1.1}, "bader_charge_e": -2.37, "bader_charges_e": {"C1": -1.1, "H2": 0.06, "O3": -1.34}, "work_function_eV": {"clean": 4.21, "with_it": 4.13}, "d_band_centre_of_the_bonded_atoms_when_clean_eV": 1.24, "largest_move_of_a_slab_atom_Å": 0.26, "wavenumbers_cm-1": "297i 225 329 369 433 454 715 977 3013", "structure_Å": "C1 0.00 0.00 0.68; H2 -0.09 0.09 1.77; O3 1.29 -1.26 0.60; Zr(s) -0.72 0.71 -1.38; Al(s) 1.90 0.48 0.09; Al(s) -0.44 -1.91 0.09; Zr(s) 2.15 -2.11 -1.42"}}, "run_times": ["a search for a fragment's poses with the learned potential PET-MAD (87 atoms): 266 s on 16 vCPUs (Intel Xeon).", "a search for a step's saddles with the learned potential PET-MAD (87 atoms): 510 s on 16 vCPUs (Intel Xeon).", "rev-vdW-DF2 search for a saddle and its ends in our DFT code, with the learned potential PET-MAD choosing the steps, 2 runs (87 atoms): 120 to 3,790 s each on 16 vCPUs (Intel Xeon).", "rev-vdW-DF2 relaxation of a slab in our DFT code (84 atoms): 34 s on 16 vCPUs (Intel Xeon).", "rev-vdW-DF2 single point on a slab in our DFT code, with a search for lower electronic states, 3 runs (84 to 87 atoms): 20 to 526 s each on 16 vCPUs (AMD EPYC, Intel Xeon).", "r²SCAN+rVV10 single point on a slab in our DFT code, with a search for lower electronic states, 2 runs (84 to 87 atoms): 74 to 131 s each on 16 vCPUs (AMD EPYC, Intel Xeon).", "optB88-vdW single point on a slab in our DFT code, with a search for lower electronic states, 2 runs (84 to 87 atoms): 54 to 95 s each on 16 vCPUs (AMD EPYC, Intel Xeon).", "RPBE single point on a slab in our DFT code, with a search for lower electronic states, 2 runs (84 to 87 atoms): 25 to 28 s each on 16 vCPUs (AMD EPYC, Intel Xeon).", "searches for saddles and their ends with a learned potential, and not DFT (87 atoms): 16 s on one shared H100.", "rev-vdW-DF2 force constants of an adsorbate by finite differences in our DFT code (87 atoms): 242 s on 16 vCPUs (AMD EPYC)."]}